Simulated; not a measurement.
{"material": "amorphous SiO₂/largely crystalline HfO₂ with an oxide layer of 75% Al and 25% Gd", "family": "dipole layers between amorphous silica and largely crystalline hafnia", "design": {"dopant": "Al", "codopant": "Gd", "share": 25}, "added_cations_1e14_per_cm2": {"Al": 5.44, "Gd": 1.81}, "method": "Learned potentials made this structure. NEP89 quenched the two films, and PET-MAD relaxed them, and then, with every mass set to 25 u, melted the middle of the stack at 5000 K, held it at 3200 K for 4.5 ps, cooled it to 1400 K in 9 ps and then to 100 K, and relaxed it. r²SCAN in VASP at 420 eV (PAW, Γ point, dipole correction) then relaxed it for up to 12 steps, towards 0.12 eV/Å. Atoms tagged 0 stayed where the potentials put them, and those tagged 2 moved as one body. A threshold shift is the vacuum step of a blank, which is the same stack with a layer of HfO₂, less this stack's. The learned potential is poor for open 4f shells, so it melted Y in place of Gd, and only the DFT relaxation tells the two apart. There Gd is trivalent, with its 4f electrons held in the core, so their levels are left out of the gap. Our DFT code has no PAW file of Eu, Gd or Yb with 4f in the core, so VASP calculated these cells. The undoped ones are our DFT code's.", "check_against_measurements": "This method missed its check: for six elements, differences between mean shifts were 0.32 V off, where 0.25 was allowed and predicting no change gives 0.44. That supports a large change's direction, and not its size. The other quantities are unchecked. Measured with Al alone, in other stacks: +40 mV for each 10¹⁴/cm² (Suarez-Segovia et al., IEEE Electron Device Letters), and +0.12 V for 0.56 nm of its oxide (Zheng et al., IEEE Transactions on Electron Devices, 2022). Measured with Gd alone, in other stacks: about −0.35 V from a cap of unknown dose, though +0.11 V without the gate's silicon overlayer (Caraveo-Frescas et al., Applied Physics Letters, 2012).", "limits": "There is no silicon channel, gate metal or fixed charge, and the layer was put at the interface by hand. The potentials have no explicit long-range electrostatics. PET-MAD's energies favour large dipoles more than r²SCAN's do, so it probably exaggerates differences between layers. The slab's free faces can set its gap. The melt's height is fixed by an assumed volume for each oxide, which the added thickness mostly repeats.", "note": "This is one small glass. Its step scatters from glass to glass by 0.6 to 1.2 V, depending on the layer, so only the mean of many is a prediction. A state's shares are of its weight inside VASP's PAW spheres, and another division would give other shares.", "zero_of_the_shifts": "The blank only adds HfO₂ to HfO₂, which should shift nothing, yet its vacuum step lies 0.26 ± 0.05 V from that of the stack with no layer, for an unknown cause. So the zero of these shifts is unsure by about that much, and those from the blank were mostly more negative than the measured ones. This layer's mean shift is negative from the blank and positive from the stack with no layer, so the calculation doesn't show which way it moves a threshold.", "threshold_shift_of_all_cells_V": {"mean": -0.094, "standard_error": 0.076, "cells": 127, "mean_from_the_stack_with_no_layer": 0.171}, "r2SCAN": {"vacuum_step_hafnia_less_silica_eV": -2.7, "slab_gap_eV": 3.771, "highest_filled_state_shares": {"O": 0.99, "Si": 0.0, "Hf": 0.0, "Gd": 0.0, "Al": 0.0}, "lowest_empty_state_shares": {"O": 0.14, "Si": 0.0, "Hf": 0.86, "Gd": 0.0, "Al": 0.0}, "threshold_shift_V": 1.108, "largest_force_left_eV_per_angstrom": 0.113, "dopants": {"Al": {"effective_coordination_number": 3.95, "oxygen_bond_angstrom": 1.771, "share_of_its_oxygens_on_Si": 0.45, "share_of_its_oxygens_on_Hf": 0.4}, "Gd": {"effective_coordination_number": 5.5, "oxygen_bond_angstrom": 2.295, "share_of_its_oxygens_on_Si": 0.25, "share_of_its_oxygens_on_Hf": 0.67}}, "Si_O_Si_bridges": 42, "oxygens_on_one_Si": 12, "O_O_bonds": 0}, "structure_from_the_learned_potentials": {"cell_angstrom": [10.5, 10.5, 29.0], "elements": "O O O Si O Si O Si O O O Si Si O Si O Si O O Si O O O Si Si O O O Si Si O Si O Si O Si O Si O Si O O Si O Si O O O O Si O O O O O O O O O O Si O Si O Si O O O O O Si O O O O O Hf O Hf Hf Hf Hf O O O O Hf O O Hf O O Hf O O Hf O O Hf O O O Hf O O O O Hf O Hf Hf O O O Hf O Hf O Hf O Hf O O Hf O O O O O O O O O O Hf Hf O Hf O Hf O O Hf O Gd Al Gd O O O O Al Al Al O O Al O O O O O O Al", "tags": "00010110010111000001011011011100011010101001101101001010110000110101000111112111221121212222221222112111212122122211121211122221211211212212211211111111111111111111", "positions_angstrom": [[5.747, 2.725, 7.819], [1.735, 3.892, 5.85], [0.318, 4.396, 7.997], [6.572, 2.732, 9.253], [6.294, 5.914, 7.679], [3.194, 2.632, 13.74], [0.835, 3.899, 10.662], [0.259, 4.372, 6.37], [9.318, 0.576, 5.589], [8.304, 4.596, 11.988], [5.131, 6.697, 5.583], [9.786, 9.869, 10.989], [0.472, 5.066, 9.532], [9.89, 2.707, 12.9], [8.843, 1.992, 6.249], [10.344, 5.91, 5.966], [7.461, 5.685, 8.781], [9.013, 8.357, 6.229], [1.593, 8.544, 7.953], [6.83, 10.374, 10.417], [6.5, 4.325, 5.628], [7.075, 1.161, 9.388], [10.086, 10.185, 12.53], [5.953, 2.95, 6.23], [1.552, 8.023, 9.507], [9.962, 6.973, 14.547], [3.918, 0.04, 8.816], [9.678, 5.75, 10.177], [8.468, 5.957, 11.211], [4.286, 8.983, 9.178], [9.634, 3.344, 5.759], [9.035, 6.769, 6.431], [1.346, 0.962, 8.621], [0.741, 3.539, 12.279], [3.018, 1.593, 15.018], [6.416, 5.857, 6.05], [0.343, 8.754, 10.35], [2.049, 9.017, 6.47], [5.828, 2.954, 10.716], [10.226, 0.905, 8.652], [7.232, 6.375, 10.214], [4.352, 7.884, 7.922], [3.193, 3.701, 6.579], [1.472, 6.377, 9.464], [8.52, 7.073, 13.851], [0.735, 9.336, 5.613], [3.038, 8.432, 10.097], [7.6, 8.291, 14.297], [9.304, 1.963, 7.818], [5.942, 2.168, 12.157], [8.743, 6.346, 8.004], [9.842, 10.011, 7.925], [0.84, 4.876, 13.183], [4.4, 3.028, 5.666], [8.202, 9.539, 10.674], [3.531, 5.275, 7.06], [4.546, 2.161, 12.984], [1.962, 2.511, 12.666], [7.236, 1.981, 5.914], [2.794, 10.474, 6.578], [9.833, 9.723, 6.325], [7.792, 6.409, 5.475], [1.783, 0.97, 15.897], [6.969, 2.78, 13.296], [3.943, 6.858, 6.686], [9.922, 0.821, 10.219], [7.516, 4.09, 9.098], [8.706, 7.154, 12.25], [2.828, 7.73, 5.872], [3.059, 2.506, 7.701], [2.815, 0.906, 7.93], [6.333, 0.619, 11.798], [2.007, 5.553, 19.11], [0.516, 8.625, 18.212], [10.342, 6.43, 17.284], [5.536, 7.94, 19.718], [0.422, 5.591, 23.094], [5.686, 2.513, 19.808], [9.574, 4.612, 16.918], [0.421, 1.881, 19.319], [2.174, 8.255, 21.99], [7.421, 5.592, 23.094], [0.16, 3.592, 18.223], [2.001, 0.409, 19.601], [7.423, 6.844, 21.51], [5.707, 5.372, 19.399], [9.172, 8.255, 21.992], [7.538, 5.304, 17.365], [7.42, 4.12, 21.706], [5.669, 3.004, 21.996], [0.421, 9.37, 21.707], [9.17, 4.444, 23.522], [7.423, 0.339, 23.1], [7.42, 1.593, 21.519], [7.164, 2.502, 17.679], [0.422, 0.338, 23.1], [5.676, 9.692, 23.522], [2.172, 4.442, 23.524], [2.199, 3.947, 17.738], [2.35, 7.983, 19.872], [7.424, 9.373, 21.703], [6.476, 10.184, 16.208], [7.481, 6.496, 19.332], [5.849, 4.053, 15.908], [5.667, 1.636, 23.473], [7.111, 10.195, 18.878], [2.17, 6.884, 23.462], [0.321, 6.723, 19.296], [5.672, 6.887, 23.464], [3.92, 5.591, 23.092], [5.698, 3.942, 17.92], [3.918, 4.118, 21.704], [9.17, 9.69, 23.525], [9.173, 1.634, 23.473], [2.408, 9.419, 18.389], [9.118, 8.039, 19.877], [5.777, 9.054, 17.742], [2.169, 1.632, 23.475], [8.971, 9.267, 18.237], [5.669, 4.446, 23.518], [3.796, 1.581, 19.421], [3.891, 5.328, 17.507], [3.252, 4.132, 14.322], [2.17, 3.001, 21.999], [0.421, 6.843, 21.509], [3.922, 6.844, 21.509], [2.174, 9.689, 23.52], [8.74, 3.544, 15.335], [9.174, 6.885, 23.466], [9.486, 0.642, 18.662], [2.234, 2.93, 19.795], [0.421, 1.591, 21.517], [4.312, 10.392, 18.448], [2.086, 9.903, 16.392], [9.17, 3.003, 21.998], [3.928, 6.587, 19.374], [3.919, 1.592, 21.517], [5.674, 8.255, 21.99], [7.445, 7.888, 17.86], [3.924, 0.339, 23.1], [3.926, 9.371, 21.706], [9.133, 2.704, 19.984], [7.584, 1.565, 19.389], [0.422, 4.118, 21.707], [0.59, 8.065, 15.883], [9.879, 1.013, 13.647], [6.934, 2.066, 15.475], [3.997, 2.831, 17.845], [2.453, 6.696, 15.309], [3.799, 7.919, 17.67], [5.552, 6.975, 15.987], [7.892, 9.68, 15.216], [8.426, 3.857, 13.53], [6.662, 5.638, 15.752], [0.497, 0.932, 14.974], [5.731, 9.253, 9.898], [1.84, 5.135, 14.596], [9.202, 5.53, 19.436], [1.639, 1.794, 17.328], [9.261, 9.294, 16.284], [7.707, 5.68, 14.329], [8.329, 0.706, 14.475], [1.11, 4.445, 16.081], [3.89, 6.673, 16.313]]}, "structure_after_r2SCAN": {"cell_angstrom": [10.5, 10.5, 29.0], "elements": "O O O Si O Si O Si O O O Si Si O Si O Si O O Si O O O Si Si O O O Si Si O Si O Si O Si O Si O Si O O Si O Si O O O O Si O O O O O O O O O O Si O Si O Si O O O O O Si O O O O O Hf O Hf Hf Hf Hf O O O O Hf O O Hf O O Hf O O Hf O O Hf O O O Hf O O O O Hf O Hf Hf O O O Hf O Hf O Hf O Hf O O Hf O O O O O O O O O O Hf Hf O Hf O Hf O O Hf O Gd Al Gd O O O O Al Al Al O O Al O O O O O O Al", "tags": "00010110010111000001011011011100011010101001101101001010110000110101000111112111221121212222221222112111212122122211121211122221211211212212211211111111111111111111", "positions_angstrom": [[5.747, 2.725, 7.819], [1.735, 3.892, 5.85], [0.318, 4.396, 7.997], [6.584, 2.728, 9.221], [6.294, 5.914, 7.679], [3.202, 2.607, 13.647], [0.848, 3.854, 10.573], [0.259, 4.372, 6.37], [9.318, 0.576, 5.589], [8.456, 4.594, 11.904], [5.131, 6.697, 5.583], [9.796, 9.809, 10.945], [0.524, 5.067, 9.49], [9.918, 2.634, 12.802], [8.843, 1.992, 6.249], [10.344, 5.91, 5.966], [7.461, 5.685, 8.781], [9.013, 8.357, 6.229], [1.593, 8.544, 7.953], [6.848, 10.356, 10.357], [6.5, 4.325, 5.628], [7.105, 1.162, 9.362], [10.085, 10.093, 12.498], [5.953, 2.95, 6.23], [1.588, 7.998, 9.492], [9.9, 6.868, 14.437], [3.918, 0.04, 8.816], [9.759, 5.809, 10.122], [8.545, 5.968, 11.14], [4.295, 8.984, 9.159], [9.634, 3.344, 5.759], [9.035, 6.769, 6.431], [1.346, 0.962, 8.621], [0.752, 3.475, 12.167], [3.017, 1.555, 14.902], [6.416, 5.857, 6.05], [0.366, 8.706, 10.332], [2.049, 9.017, 6.47], [5.776, 2.934, 10.647], [10.226, 0.905, 8.652], [7.252, 6.365, 10.216], [4.352, 7.884, 7.922], [3.193, 3.701, 6.579], [1.556, 6.351, 9.442], [8.473, 7.028, 13.729], [0.735, 9.336, 5.613], [3.064, 8.425, 10.096], [7.543, 8.242, 14.162], [9.304, 1.963, 7.818], [5.946, 2.149, 12.061], [8.743, 6.346, 8.004], [9.842, 10.011, 7.925], [0.824, 4.82, 13.055], [4.4, 3.028, 5.666], [8.21, 9.517, 10.624], [3.531, 5.275, 7.06], [4.611, 2.149, 12.99], [2.008, 2.478, 12.542], [7.236, 1.981, 5.914], [2.794, 10.474, 6.578], [9.833, 9.723, 6.325], [7.792, 6.409, 5.475], [1.776, 0.922, 15.75], [7.015, 2.788, 13.126], [3.943, 6.858, 6.686], [9.94, 0.789, 10.224], [7.516, 4.09, 9.098], [8.739, 7.188, 12.152], [2.828, 7.73, 5.872], [3.059, 2.506, 7.701], [2.815, 0.906, 7.93], [6.317, 0.593, 11.736], [1.948, 5.503, 18.89], [0.467, 8.586, 18.016], [10.304, 6.405, 17.083], [5.474, 7.868, 19.49], [0.35, 5.482, 22.838], [5.615, 2.438, 19.585], [9.521, 4.589, 16.751], [0.349, 1.818, 19.081], [2.101, 8.146, 21.734], [7.349, 5.483, 22.838], [0.105, 3.54, 18.025], [1.94, 0.358, 19.365], [7.35, 6.735, 21.255], [5.645, 5.315, 19.178], [9.099, 8.146, 21.736], [7.474, 5.263, 17.177], [7.347, 4.011, 21.451], [5.596, 2.895, 21.74], [0.348, 9.261, 21.451], [9.098, 4.335, 23.266], [7.35, 0.23, 22.844], [7.347, 1.484, 21.263], [7.071, 2.44, 17.466], [0.349, 0.229, 22.845], [5.604, 9.583, 23.266], [2.099, 4.332, 23.268], [2.136, 3.894, 17.546], [2.288, 7.901, 19.654], [7.352, 9.264, 21.447], [6.391, 10.125, 16.006], [7.429, 6.427, 19.085], [5.778, 4.039, 15.717], [5.594, 1.527, 23.217], [7.06, 10.122, 18.642], [2.097, 6.775, 23.206], [0.271, 6.676, 19.059], [5.599, 6.778, 23.208], [3.848, 5.482, 22.836], [5.624, 3.891, 17.71], [3.846, 4.009, 21.448], [9.097, 9.581, 23.269], [9.101, 1.525, 23.217], [2.367, 9.35, 18.208], [9.05, 7.952, 19.645], [5.717, 8.981, 17.526], [2.096, 1.522, 23.219], [8.914, 9.203, 18.028], [5.596, 4.337, 23.262], [3.728, 1.516, 19.176], [3.831, 5.274, 17.303], [3.227, 4.101, 14.239], [2.097, 2.892, 21.743], [0.349, 6.734, 21.253], [3.849, 6.735, 21.253], [2.102, 9.58, 23.264], [8.713, 3.522, 15.203], [9.101, 6.776, 23.21], [9.417, 0.566, 18.472], [2.165, 2.858, 19.572], [0.349, 1.482, 21.261], [4.265, 10.321, 18.258], [2.103, 9.874, 16.243], [9.097, 2.894, 21.742], [3.868, 6.511, 19.139], [3.846, 1.483, 21.261], [5.602, 8.146, 21.734], [7.395, 7.835, 17.64], [3.851, 0.23, 22.844], [3.854, 9.262, 21.45], [9.053, 2.631, 19.74], [7.52, 1.488, 19.142], [0.349, 4.009, 21.451], [0.581, 8.063, 15.657], [9.855, 0.962, 13.542], [6.763, 1.999, 15.254], [3.939, 2.786, 17.633], [2.419, 6.668, 15.112], [3.731, 7.855, 17.473], [5.509, 6.945, 15.839], [7.829, 9.653, 15.039], [8.471, 3.814, 13.414], [6.609, 5.609, 15.57], [0.485, 0.857, 14.843], [5.755, 9.243, 9.846], [1.812, 5.111, 14.448], [9.154, 5.472, 19.174], [1.589, 1.765, 17.157], [9.196, 9.265, 16.096], [7.649, 5.638, 14.163], [8.287, 0.685, 14.332], [1.064, 4.427, 15.921], [3.842, 6.627, 16.112]]}, "run_times": ["melt and quench of 2 cells with the learned potential PET-MAD, 64 runs (164 atoms): 2,095 to 5,584 s each on 4 vCPUs (AMD EPYC, Intel Xeon).", "r²SCAN relaxation in VASP, 128 runs (164 atoms): 663 to 18,390 s each on 16 vCPUs (AMD EPYC, Intel Xeon).", "HSE06 single point in VASP, 4 runs (164 atoms): 1,049 to 1,639 s each on 16 vCPUs (AMD EPYC, Intel Xeon)."]}